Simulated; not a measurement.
{"formula": "GdO2", "space_group": "C2/m", "property": "dielectric response", "method": {"name": "r²SCAN finite displacements for the vibrations and the Born charges, by forces and Berry phases, and HSE06 perturbation theory for the electronic permittivity, at 0 K, in its magnetic order", "program": "dft", "known_error": "In our tests of this method on magnetic insulators in which HSE06 gave a value, most of them with a U, the electronic permittivity was typically 5% from the measured one (12 crystals, whose mean errors reached 10%), and the static one typically 7% (15, many measured at room temperature, whose mean errors reached 21%)."}, "notes": ["Perturbation theory here doesn't take r²SCAN with spin, so the electronic permittivity is HSE06's, on the same structure.", "The indices and the reflectance, at normal incidence, hold well below the gap and above the vibrations, and the polarisability is by Clausius and Mossotti's relation. A single permittivity is a mean over directions, and the single index and the reflectance follow from the mean electronic permittivity. The principal indices are listed lowest first, and the birefringence is their spread.", "Tensors have x along a and y in the plane of a and b, and a Born tensor is that of the atom at its site's listed position, with a row for each direction of the field. An element's sites are numbered in the structure's order.", "The listed frequencies are harmonic, at Γ and transverse, with each degenerate set given once. Stability away from Γ wasn't calculated.", "The remaining notes are on the crystal's structure and ground state.", "The gap in r²SCAN is typically 20 to 30% too narrow, by our tests.", "r²SCAN can choose the wrong magnetic order, or give one to a crystal that really has none."], "structure": {"cell": {"a": 6.587, "b": 3.901, "c": 6.342, "beta": 97.87}, "sites": [["Gd", "4i", 0.1968, 0, 0.2301], ["O", "4i", 0.1508, 0, 0.8576], ["O", "4i", 0.4182, 0, 0.5698]], "relaxed_in": "r²SCAN", "starting_structure": "a guess, made by putting other elements into another crystal's structure, and relaxing or resizing it with learned potentials"}, "values": {"static_permittivity": 13.4, "electronic_permittivity": 3.83, "ionic_permittivity": 9.56, "refractive_index": 1.96, "principal_refractive_indices": [1.921, 1.928, 2.02], "birefringence": 0.099, "reflectance_below_the_gap": 0.105, "electronic_polarisability_Å3_per_formula_unit": 4.68, "static_permittivity_tensor": [[14.3, 0, 0.8], [0, 12.6, 0], [0.8, 0, 13.3]], "electronic_permittivity_tensor": [[3.98, 0, -0.17], [0, 3.69, 0], [-0.17, 0, 3.82]], "born_charges_e": [{"site": "Gd", "mean": 3.91, "tensor": [[3.92, 0, 0.14], [0, 3.94, 0], [0.2, 0, 3.86]]}, {"site": "O1", "mean": -2.52, "tensor": [[-2.63, 0, 0.1], [0, -2.6, 0], [0.05, 0, -2.33]]}, {"site": "O2", "mean": -1.38, "tensor": [[-1.29, 0, -0.24], [0, -1.33, 0], [-0.25, 0, -1.53]]}], "infrared_active_frequencies_cm-1": [212, 242, 263, 393, 397, 447], "permittivity_that_each_adds": [2.47, 2.08, 3.07, 0.88, 0.91, 0.14], "other_optical_frequencies_cm-1": [99, 103, 197, 313, 342, 429, 441, 445, 865], "highest_polar_longitudinal_frequency_cm-1": 573}, "ground_state": {"method": "r²SCAN", "program": "dft", "energy_above_hull_meV_per_atom": 0, "magnetic_order": "antiferromagnetic"}, "notes_on_the_results": {"notes": ["Of the 9.56 that the ions add to the mean permittivity, 3.07 comes from the vibration at 263 cm⁻¹ (kinetic energy 84% O and 16% Gd), 2.47 from that at 212 cm⁻¹ (87% O and 13% Gd) and 2.08 from that at 242 cm⁻¹ (87% O and 13% Gd). The polar vibrations' mean frequency, weighted by what each adds and taken over inverse squares, is 255 cm⁻¹.", "The lowest optical vibration's kinetic energy is 98% Gd, and the highest one's 100% O.", "The structure's symmetry forbids piezoelectricity.", "For comparison, the crystal was relaxed again and calculated wholly in PBEsol. Its volume there is 2.3% smaller. That gives a mean electronic permittivity of 4.69 and a static one of 14.7, with the lowest vibration at 99 cm⁻¹. That relaxation, and any run in PBEsol with phonons or Berry phases, count in this record's times, but not in its values."]}, "run_times": {"this_property": ["r²SCAN finite-difference Γ-point phonons with their ground state (6 atoms, 108 k-points, spin-polarised): 1.9 min on 16 vCPUs (AMD EPYC).", "r²SCAN single point with Berry-phase polarisation, 13 runs (6 atoms, 144 k-points, spin-polarised): 30 to 56 s each on 4 vCPUs (AMD EPYC), summing to 9.3 min.", "HSE06 single point (6 atoms, 36 k-points, spin-polarised): 30 s on 16 vCPUs (AMD EPYC).", "HSE06 DFPT permittivity and Born charges with their ground state, 2 runs (6 atoms, spin-polarised): 3.1 min (36 k-points) and 6.8 min (147 k-points) on 16 vCPUs (AMD EPYC).", "PBEsol single point, 2 runs (6 atoms, spin-polarised): 11 s (108 k-points) and 28 s (500 k-points) on 4 vCPUs (AMD EPYC).", "PBEsol relaxation (6 atoms, 108 k-points, spin-polarised, 8 steps): 53 s on 4 vCPUs (AMD EPYC).", "PBEsol single point with band energies, 3 runs (6 atoms, 500 k-points, spin-polarised): from 28 s (bands at 33 k-points) to 43 s (bands at 219 k-points) on 4 vCPUs (AMD EPYC), summing to 1.7 min.", "PBEsol DFPT Γ-point phonons, permittivity and Born charges with their ground state (6 atoms, 108 k-points, spin-polarised): 88 s on 16 vCPUs (AMD EPYC).", "Together these used 4.5 vCPU-hours."]}}